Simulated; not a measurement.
{"formula": "V5Fe3", "space_group": "P4/mmm", "property": "optical response and colour of a metal", "method": {"name": "r²SCAN", "program": "dft", "known_error": "In our tests on 21 metals, its reflectance near 633 nm missed the measured one by 4 percentage points in the median, but by 19 to 28 in copper, TiN and AuAl₂, and in an earlier test by 38 in VN."}, "notes": ["The spectrum is that of independent particles, without local fields or spin–orbit coupling. The free electrons' damping isn't calculated, but taken as 0.1 eV. The transitions between bands are smeared by 0.1 eV, and their lifetimes, which would smooth peaks and dips, are left out.", "A reflectance is a flat surface's at normal incidence, and the colour is that of its mirror reflection in daylight. They and ε are means over polarisations. The film is free-standing and has that mean ε, and the sunlight is AM1.5G. The sphere is far smaller than the wavelength, and a value for a range is a mean over photon energy. The dip is the lowest clear local minimum from 390 to 750 nm, and its place is only rough.", "These are the figures of the magnetic order that is given, and can change much with that order. The plasma energy and colour can be far off if the moments are false.", "The lowest plasmon is taken as the first energy at which ε₁ rises through zero with an ε₂ under 2, or under 5 if that zero is sharp. The strongest peak of energy loss can lie far higher. Over 8 eV ε₁ often grazes zero, so the plasmon can be many eV wide, and another zero could have counted. Its energy hasn't been tested against measurement.", "The remaining notes are on the crystal's structure and ground state.", "r²SCAN puts the magnetic metals Cr, Fe and Co too low in energy beside many of their compounds, so one that has been made can seem unstable, most of all where that element is among its competing phases.", "r²SCAN can give a metal moments that are too large, or that the real one lacks, and can choose the wrong order."], "structure": {"cell": {"a": 2.961, "c": 11.669}, "sites": [["V", "1a", 0, 0, 0], ["V", "2g", 0, 0, 0.248], ["V", "2h", 0.5, 0.5, 0.3762], ["Fe", "1b", 0, 0, 0.5], ["Fe", "2h", 0.5, 0.5, 0.1246]], "relaxed_in": "r²SCAN", "starting_structure": "a calculated one from the Alexandria database"}, "values": {"unscreened_plasma_energy_of_free_electrons_eV": 3.71, "least_unscreened_plasma_energy_over_polarisations_eV": 2.42, "polarisation_of_plasmon_and_onset": "across c", "lowest_plasmon_eV": 15.85, "interband_onset_eV": null, "reflectance_percent": {"450 nm": 54, "550 nm": 56, "633 nm": 58, "650 nm": 58}, "permittivity_at_633_nm": {"ε1": 1.4, "ε2": 27}, "dip_in_reflectance": {"wavelength_nm": 480, "reflectance_percent": 52}, "interband_ε2": {"0.5 eV": 56, "0.75 eV": 62, "1 eV": 54, "1.25 eV": 42, "1.5 eV": 36, "2 eV": 27, "3 eV": 23, "5 eV": 9.9}, "colour_CIELAB": {"L*": 80, "a*": 1, "b*": 3, "C*": 3}, "sunlight_absorbed_by_an_opaque_piece_percent": 39, "daylight_through_a_10_nm_film_percent": 18, "width_of_hyperbolic_range_eV": 0.0, "absorption_of_a_small_sphere_in_water_um2_per_um3": {"400 to 700 nm": 10, "700 to 1350 nm": 3.8}, "mean_interband_ε2_from_800_to_2500_nm": 50}, "ground_state": {"method": "r²SCAN", "program": "dft", "energy_above_hull_meV_per_atom": 19, "magnetic_order": "ferrimagnetic"}, "notes_on_the_results": {"notes": ["The free electrons' plasma energy is 3.71 eV (4.2 across c and 2.4 along c). The plasmon is given for light polarised across c, where the crystal conducts best. That polarisation's ε₁ first rises through zero at 0.78 eV, but with an ε₂ of 56 that is too damped to count as a plasmon. The lowest zero that is sharp, or has little loss, is the plasmon at 15.85 eV.", "For light polarised across c, the ε₂ of the transitions between bands is already over 1 at 0.3 eV, the lowest energy that is looked at, so no onset is given. A clear window, in which it stays under 1 just above the plasmon, is looked for only where the plasmon lies under 5 eV.", "At 633 nm, by axis, ε is 2.4 + 29i across c and −0.81 + 24i along c.", "The absorption of a small sphere of it in water has no strong, clear peak between 0.5 and 5 eV, but rises to 47 μm² per μm³ by 5 eV. The sphere's plasmon needs ε₁ near −3.5 and a small ε₂.", "From 0.3 eV, the lowest energy that is looked at, to 0.78 eV, ε₁ is negative for one polarisation and positive for another, and that is the widest of several such stretches. But to count as hyperbolic it has to be larger in size than ε₂ in both, and no such range is 0.05 eV wide. Within that stretch it comes nearest at 0.53 eV, where ε is −24 + 60i across c and 29 + 71i along c."]}, "run_times": {"this_property": ["r²SCAN single point with independent-particle optics (8 atoms, 864 k-points, 432-point k-mesh for the optics, 133 bands, k·p interpolation between the k-points, spin-polarised): 3.3 min on 4 vCPUs (AMD EPYC)."]}}